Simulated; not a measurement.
{"formula": "Tl2VBrCl5", "space_group": "Imm2", "property": "refractive index and optical absorption", "method": {"name": "r²SCAN+U+rVV10 by independent particles, moved to HSE06's gap, without excitons, local fields, phonons or spin–orbit coupling", "program": "dft", "known_error": "We have no test on magnets, and in our tests on 54 other crystals with direct gaps over 1.2 eV, it missed the refractive index measured below the gap by 3% on average."}, "notes": ["In a magnet one shift for all transitions is crude, and those within an ion's own shell, which colour many such crystals, are missing. If p, d or f levels of Tl form a band edge, spin–orbit coupling mixes them, which can brighten a weak or forbidden transition, though not one that parity forbids, and can shrink the spread between polarisations.", "HSE06 can hold up moments and open a false gap in a compound that is really a metal, as many with one d electron or a mixed valence are.", "The onsets share the error of HSE06's gap. In our tests on 44 magnetic insulators of 3d metals, HSE06 missed the measured gap, mostly an edge of absorption, by 0.7 eV on average, and was usually too wide.", "The remaining notes are on the crystal's structure and ground state.", "In our tests on five chlorides and bromides, the gap in r²SCAN with a U was up to 1.5 eV too narrow.", "r²SCAN+U+rVV10 can choose the wrong magnetic order, or give one to a crystal that really has none.", "A U can give moments to a compound with one d electron that really has none, as it does the metal SrVO₃, and VO₂, whose ions really pair.", "With a U, an order of the d orbitals can distort a crystal far more than it really does."], "caution": "Some of these results are doubtful; see the notes after them.", "structure": {"cell": {"a": 6.805, "b": 6.809, "c": 10.008}, "sites": [["Tl", "2a", 0, 0, 0], ["Tl", "2a", 0, 0, 0.4942], ["V", "2b", 0, 0.5, 0.7448], ["Br", "2b", 0, 0.5, 0.9951], ["Cl", "2b", 0, 0.5, 0.5115], ["Cl", "8e", 0.2401, 0.2625, 0.7479]], "relaxed_in": "r²SCAN+U+rVV10 (U = 1 eV on V)", "starting_structure": "a calculated one from the Alexandria database"}, "values": {"refractive_index_at_long_wavelengths": 2.22, "electronic_permittivity": 4.92, "refractive_index_at_589_nm": 2.47, "refractive_index_at_589_nm_by_polarisation": {"along a": 2.54, "along b": 2.45, "along c": 2.43}, "birefringence_at_long_wavelengths": 0.066, "birefringence_at_589_nm": 0.106, "abbe_number": null, "onset_of_direct_absorption_at_1_per_μm_eV": 2.32, "onset_above_band_gap_eV": 0.6, "onset_of_direct_absorption_at_10_per_μm_eV": 2.49, "direct_absorption_at_589_nm_per_μm": 0.4, "efficiency_of_an_ideal_solar_cell_0.5_μm_thick_by_direct_absorption_percent": 13.5}, "ground_state": {"method": "r²SCAN+U+rVV10", "program": "dft", "energy_above_hull_meV_per_atom": 18, "magnetic_order": "antiferromagnetic"}, "notes_on_the_results": {"notes": ["Every transition is moved up by 1.01 eV, which makes the least direct gap 2.04 eV, as in HSE06. The band gap in HSE06 is 1.72 eV, and without phonons nothing is absorbed between the two.", "The transition across r²SCAN+U+rVV10's least direct gap is forbidden or nearly so: its Kane energy 2|p|²/m is under 0.01 eV. No transition at that point up to 3.0 eV higher has a mean Kane energy of 1 eV.", "Some polarisation reaches 1 per μm at 2.15 eV, and at 2.39 eV all of them do, a spread of 0.24 eV. By axis, it is first reached at 2.23 eV along a, 2.15 eV along b and 2.30 eV along c. In between, the strongest absorption falls back to 0.84 per μm, at 2.30 eV.", "Up to 9 eV, the mean ε₂, smoothed by 0.1 eV, has peaks of 3.1 at 3.0 eV, 2.6 at 3.9 eV, 3.5 at 5.0 eV and 6.2 at 7.0 eV.", "Light of 589 nm lies above the direct gap, so the index there is the real part of a complex one, which we haven't tested and which can change fast with the wavelength. The mean index rises by 0.1478 from 656 to 486 nm, for an Abbe number of 10.0, which doesn't count, since the crystal absorbs at or near those wavelengths.", "Sunlight (AM1.5G) offers 21.9 mA/cm² above the band gap of 1.72 eV, of which a film 500 nm thick on a mirror, with no reflection at its front, absorbs 10.5 by direct transitions. With only the radiative loss of a perfect absorber with that gap, a film's efficiency would be 13.5%. With so indirect a gap a real film also absorbs with a phonon's help, as silicon does, and could be far more efficient.", "The remaining notes are on the crystal's structure and ground state.", "The crystal's structure is within 0.1 Å of space group I4mm.", "The crystal's relaxation began in space group I4mm with 9 atoms in the primitive cell, and didn't keep that symmetry."]}, "run_times": {"this_property": ["HSE06 single point with band energies (18 atoms, 18 k-points, bands at 6 k-points, spin-polarised): 44 s on 16 vCPUs (AMD EPYC).", "r²SCAN+U+rVV10 single point with independent-particle optics (18 atoms, 90 k-points, 45-point k-mesh for the optics, 175 bands, k·p interpolation between the k-points, spin-polarised): 2.0 min on 16 vCPUs (Intel Xeon).", "r²SCAN+U+rVV10 single point with independent-particle optics (18 atoms, 90 k-points, 1 k-point for the optics, 38 empty bands, spin-polarised): 48 s on 16 vCPUs (AMD EPYC).", "Together these used 57 vCPU-minutes."]}}